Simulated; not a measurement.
{"formula": "TiSi2", "space_group": "Cmcm", "property": "shifts of the vibrations at Γ with pressure", "method": {"name": "harmonic modes at Γ, from force constants by perturbation theory in r²SCAN, in cells with 2% less and more volume, with the shape and atoms relaxed", "program": "The DFT code, with our own scripts for the modes and their slopes", "known_error": "In our only test on a metal, Sb, the slope was nearly twice the measured one, while in 14 insulators without moments, half of 62 measured slopes, all under 10 cm⁻¹ per GPa, were met within 0.4."}, "notes": ["A Grüneisen parameter is −d ln ν/d ln V, and a slope is that times the frequency over the bulk modulus, both at zero pressure and 0 K.", "In our tests, two codes' Grüneisen parameters differed by up to 0.15 for lines above 170 cm⁻¹, and mostly by up to 0.4 for those from 90 to 150, and none under 90 was compared.", "The k-points can move a metal's low modes far: in our tests a denser mesh raised one by half in one metal, and made a large imaginary one real in another."], "caution": "Some of these results are doubtful; see the notes after them.", "structure": {"cell": {"a": 3.526, "b": 13.509, "c": 3.567}, "sites": [["Ti", "4c", 0, 0.1032, 0.25], ["Si", "4c", 0, 0.4417, 0.25], ["Si", "4c", 0, 0.7504, 0.25]], "relaxed_in": "r²SCAN", "starting_structure": "a calculated one from the Materials Project"}, "values": {"highest_mode_slope_cm-1_per_GPa": 3.9, "highest_mode_gruneisen_parameter": 1.06, "least_gruneisen_parameter_of_modes_from_50_cm-1": 0.98, "modes": [{"frequency_cm-1": 199, "symmetry": "B1g", "allowed_in": "Raman", "gruneisen_parameter": 1.9, "slope_cm-1_per_GPa": 2.9, "kinetic_energy_and_motion": "Ti 61%, Si 39%"}, {"frequency_cm-1": 234, "symmetry": "B3g", "allowed_in": "Raman", "gruneisen_parameter": 1.8, "slope_cm-1_per_GPa": 3.2, "kinetic_energy_and_motion": "Ti 88%"}, {"frequency_cm-1": 281, "symmetry": "Ag", "allowed_in": "Raman", "gruneisen_parameter": 0.99, "slope_cm-1_per_GPa": 2.1, "kinetic_energy_and_motion": "Si 100%"}, {"frequency_cm-1": 309, "symmetry": "Ag", "allowed_in": "Raman", "gruneisen_parameter": 1.99, "slope_cm-1_per_GPa": 4.7, "kinetic_energy_and_motion": "Ti 99%"}, {"frequency_cm-1": 346, "symmetry": "B1g", "allowed_in": "Raman", "gruneisen_parameter": 1.84, "slope_cm-1_per_GPa": 4.9, "kinetic_energy_and_motion": "Si 100%; stretches Si–Si"}, {"frequency_cm-1": 352, "symmetry": "B3g", "allowed_in": "Raman", "gruneisen_parameter": 1.82, "slope_cm-1_per_GPa": 4.9, "kinetic_energy_and_motion": "Si 99%; stretches Si–Si"}, {"frequency_cm-1": 352, "symmetry": "B1g", "allowed_in": "Raman", "gruneisen_parameter": 1.6, "slope_cm-1_per_GPa": 4.3, "kinetic_energy_and_motion": "Si 61%, Ti 39%"}, {"frequency_cm-1": 355, "symmetry": "Ag", "allowed_in": "Raman", "gruneisen_parameter": 0.98, "slope_cm-1_per_GPa": 2.7, "kinetic_energy_and_motion": "Si 99%; stretches Si–Si"}, {"frequency_cm-1": 393, "symmetry": "B3u", "allowed_in": "infrared", "gruneisen_parameter": 1.94, "slope_cm-1_per_GPa": 5.9, "kinetic_energy_and_motion": "Si 55%, Ti 45%"}, {"frequency_cm-1": 474, "symmetry": "B3g", "allowed_in": "Raman", "gruneisen_parameter": 1.06, "slope_cm-1_per_GPa": 3.9, "kinetic_energy_and_motion": "Si 89%; stretches Si–Si"}], "other_modes_as_cm-1_and_gruneisen_parameter": [[204, 1.37], [205, 1.28], [229, 1.39], [349, 1.55], [375, 1.55]], "bulk_modulus_GPa": 130, "percent_change_of_axes_for_1_percent_of_volume": {"a": 0.26, "b": 0.53, "c": 0.21}}, "measured": ["Measured on TiSi2 (Fddd): bulk modulus 148.9 GPa (single crystal, Hill average of Nakamura's measured elastic constants)."], "ground_state": {"method": "r²SCAN", "program": "dft", "energy_above_hull_meV_per_atom": 0, "magnetic_order": "none"}, "notes_on_the_results": {"notes": ["If it's really a metal, free electrons largely hide the infrared lines.", "A separate calculation of its harmonic spectrum, by frozen waves, found no imaginary mode at its own wavevectors."]}, "run_times": {"this_property": ["r²SCAN relaxation in a fixed cell, 6 runs (6 atoms, 1,050 k-points): from 3 s (1 step) to 21 s (4 steps) on 16 vCPUs (AMD EPYC), summing to 56 s.", "r²SCAN DFPT Γ-point phonons with their ground state, 3 runs (6 atoms, 1,050 k-points): 2.0 to 2.2 min each on 16 vCPUs (AMD EPYC), summing to 6.2 min.", "Together these used 1.9 vCPU-hours."]}}